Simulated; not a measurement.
{"formula": "CuAlTeS", "space_group": "I2_12_12_1", "property": "Seebeck coefficient against doping and temperature", "of": {"carriers": "holes"}, "method": {"name": "Boltzmann equation at a constant relaxation time, on HSE06's bands with spin–orbit coupling, as our own script fitted them to its levels and r²SCAN's", "program": "The DFT code and BoltzTraP2 26.3.1", "known_error": "In our only tests with gaps over 1 eV in r²SCAN, on three oxides and TiCoSb, whose gaps reach 2.2 eV, it fell short of all 14 measured coefficients, typically by a third."}, "notes": ["BoltzTraP2 interpolated the bands from 312 k-points that symmetry leaves distinct, and misses further points near the edges by about 2 meV.", "Each mass is that of one parabolic band with as many holes and the same conductivity or Seebeck coefficient.", "The values without an axis are for grains of all orientations side by side.", "While one sign of carrier conducts, the coefficient depends on how the relaxation time changes with energy, and not on its length. The second set of values has scattering in proportion to the density of states, which in doped crystals missed measurements by more, nearly always falling short, and sometimes had the wrong sign.", "Doping only moves the Fermi level in the static crystal's bands, which is crude at 10²¹ per cm³. Phonon drag and polarons are left out, and whether the crystal can be so doped or so heated isn't calculated.", "The remaining notes are on the crystal's structure and ground state.", "r²SCAN puts Cu's and Ag's filled d levels too high, so such a compound's gap is typically 0.6 to 1.1 eV too narrow, and can close."], "caution": "Some of these results are doubtful; see the notes after them.", "structure": {"cell": {"a": 5.676, "b": 5.689, "c": 11.198}, "sites": [["Cu", "4c", 0, 0.25, 0.1009], ["Al", "4c", 0, 0.25, 0.6105], ["Te", "4a", 0.2376, 0, 0.25], ["S", "4b", 0.25, 0.5139, 0]], "relaxed_in": "r²SCAN", "starting_structure": "a calculated one from the Open Quantum Materials Database"}, "values": {"net_doping_per_cm3": [1e+18, 1e+19, 1e+20, 1e+21], "seebeck_coefficient_microvolt_per_K": {"300 K": [425, 245, 160, 103], "600 K": [661, 467, 297, 152], "900 K": [752, 554, 362, 182]}, "seebeck_coefficient_with_scattering_by_density_of_states_microvolt_per_K": {"300 K": [326, 142, 11, 49], "600 K": [472, 278, 108, 57], "900 K": [577, 380, 195, 85]}, "seebeck_coefficient_by_axis_microvolt_per_K": {"a": {"300 K": [417, 236, 161, 106], "600 K": [663, 469, 302, 156], "900 K": [756, 558, 366, 185]}, "b": {"300 K": [435, 256, 174, 106], "600 K": [678, 483, 310, 155], "900 K": [760, 562, 368, 185]}, "c": {"300 K": [428, 244, 125, 77], "600 K": [612, 417, 245, 120], "900 K": [708, 510, 320, 156]}}, "conductivity_over_relaxation_time_1e18_per_ohm_m_s": {"300 K": [0.053, 0.5, 3.9, 31], "600 K": [0.036, 0.36, 3.4, 30], "900 K": [0.03, 0.3, 3.0, 27]}, "conductivity_over_relaxation_time_by_axis_1e18_per_ohm_m_s": {"a": {"300 K": [0.075, 0.7, 5.0, 44], "600 K": [0.05, 0.49, 4.6, 42], "900 K": [0.042, 0.42, 4.1, 38]}, "b": {"300 K": [0.055, 0.52, 4.4, 41], "600 K": [0.043, 0.43, 4.1, 38], "900 K": [0.038, 0.38, 3.7, 35]}, "c": {"300 K": [0.028, 0.27, 2.1, 9.9], "600 K": [0.016, 0.16, 1.4, 8.9], "900 K": [0.011, 0.11, 1.0, 7.7]}}, "undoped_seebeck_coefficient_microvolt_per_K": {"900 K": -456}, "undoped_seebeck_coefficient_with_scattering_by_density_of_states_microvolt_per_K": {"900 K": -904}, "undoped_seebeck_coefficient_by_axis_microvolt_per_K": {"a": {"900 K": -294}, "b": {"900 K": -334}, "c": {"900 K": -800}}, "undoped_conductivity_over_relaxation_time_1e18_per_ohm_m_s": {"900 K": 0.00018}, "undoped_conductivity_over_relaxation_time_by_axis_1e18_per_ohm_m_s": {"a": {"900 K": 0.0002}, "b": {"900 K": 0.00019}, "c": {"900 K": 0.00016}}, "undoped_carriers_of_each_sign_per_cm3": {"900 K": 1500000000000000.0}, "fermi_level_below_the_valence_band_top_eV": {"300 K": [-0.06, 0.01, 0.1, 0.22], "600 K": [-0.21, -0.09, 0.04, 0.19], "900 K": [-0.41, -0.23, -0.05, 0.16]}, "conductivity_mass_in_electron_masses": {"300 K": [0.53, 0.56, 0.73, 0.9], "600 K": [0.78, 0.78, 0.83, 0.95], "900 K": [0.93, 0.93, 0.95, 1.0]}, "seebeck_mass_in_electron_masses": {"300 K": [0.59, 0.65, 1.4, 3.7], "600 K": [1.8, 1.9, 2.3, 3.1], "900 K": [2.5, 2.5, 2.6, 2.7]}, "highest_power_factor_over_relaxation_time_1e10_W_per_m_K2_s": {"300 K": 34, "600 K": 69, "900 K": 90}, "doping_at_that_power_factor_per_cm3": {"300 K": 9e+20, "600 K": 1e+21, "900 K": 1e+21}, "seebeck_coefficient_at_that_power_factor_microvolt_per_K": {"300 K": 109, "600 K": 152, "900 K": 182}, "gap_of_these_bands_eV": 1.65}, "ground_state": {"method": "r²SCAN", "program": "dft", "energy_above_hull_meV_per_atom": 71, "magnetic_order": "none"}, "notes_on_the_results": {"notes": ["The bands are r²SCAN's, corrected by a fit to HSE06's own levels at 44 k-points. Near the edges the fit misses a point that is left out of it by about 6 meV, on average.", "The bands have a gap of 1.65 eV, against a gap of 1.11 eV in r²SCAN with spin–orbit coupling.", "Within 0.3 eV of their top, the valence bands have maxima at Γ (one valley), at the zone-boundary point k = (0.5, 0.5, 0) (2 valleys, 0.14 eV lower) and at Γ (one valley, 0.22 eV lower). Here k is in the reciprocal axes of the conventional cell. Valleys with a barrier of under 15 meV between them count as one.", "The undoped values hang on the gap, and the coefficient above all on the assumption that electrons and holes have the same relaxation time. At 900 K they hold only for a perfect crystal, since a real one's defects can outnumber so few carriers. At 900 K the coefficient can be tens of μV/K off, since the sums count no state over 18 kT from the Fermi level. At 300 and 600 K the gap is too wide for the sums to give them.", "The highest power factor is sought among the dopings of 10¹⁷ to 10²¹ per cm³ that give the coefficient the carriers' own sign, and leave the Fermi level within 0.5 eV of the gap. At 600 and 900 K it is still rising at one of those limits."]}, "run_times": {"this_property": ["r²SCAN+SOC single point with band energies, 4 runs (8 atoms, 48 k-points): from 13 s (bands at 91 k-points) to 39 s (bands at 86 k-points) on 16 vCPUs, summing to 1.7 min.", "r²SCAN+SOC single point with band energies (8 atoms, 48 k-points, bands at 8 k-points): 37 s on 4 vCPUs (Intel Xeon).", "Gaussian-process model of a hybrid's correction to the bands, 3 runs: 1 to 2 s each on 4 vCPUs (AMD EPYC), summing to 4 s.", "HSE06+SOC single point with band energies, 2 runs (8 atoms, 3×3×3 k-mesh, light settings): 76 s (bands at 16 k-points) and 2.7 min (bands at 20 k-points) on 16 vCPUs (Intel Xeon).", "BoltzTraP2, band interpolation and Boltzmann transport (8 atoms, 10 bands, 312 irreducible k-points): 5 s on 4 vCPUs (AMD EPYC).", "BoltzTraP2, band interpolation and search for valleys (8 atoms, 10 bands, 312 irreducible k-points): 3 s on 4 vCPUs (AMD EPYC).", "Together these used 95 vCPU-minutes."]}}